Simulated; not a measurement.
{"formula": "KBaYSi2O7", "space_group": "P2_1/c", "property": "point defect", "of": {"defect": "K vacancy"}, "method": {"name": "r²SCAN supercell at one k-point, searched from several starting structures in PBEsol, corrected for its size, and set against HSE06's band edges", "program": "VASP 6.6.1, with our DFT code for the band edges and the permittivity, and pydefect 0.10.1 for the correction", "known_error": "This sort of defect wasn't checked systematically, but donors' levels deeper than 0.1 eV were 0.4 eV from measured ones on average, and anion vacancies' 0.6 eV, and localised holes were up to 0.8 eV too deep; formation energies were 0.5 eV off for Schottky and Frenkel pairs, nearly all in halides, and a like calculation of neutral oxygen vacancies was 0.8 eV off."}, "notes": ["Charges from +1 to −1 were calculated, in a supercell of 96 atoms whose images lie 11.3 Å apart. There, at one mean-value k-point, away from Γ, VASP relaxed five defect structures with PBEsol, and then, with r²SCAN, the best at each charge that the defect held. A relaxation stops, often at its first step in the second functional, once it is predicted to gain under 4 meV more in the first or 8 meV in the second, and that gain is counted. One that runs out of steps may have up to 50 meV left. The size correction (after Kumagai and Oba) uses a static permittivity of 9.0 to 11.9 by axis.", "The remaining notes are on the crystal's structure and ground state.", "The gap in r²SCAN is typically 20 to 30% too narrow, by our tests."], "caution": "Some of these results are doubtful; see the notes after them.", "values": {"host_band_gap_eV": 6.49, "stable_charges": [0, -1], "further_charges_may_be_stable": true, "transition_levels": [{"charges": "0/-1", "above_valence_band_eV": 1.39, "below_conduction_band_eV": 5.1, "kind": "hole localised at the defect"}], "formation_energy_with_fermi_level_at_valence_band_top_eV": {"0": 1.66, "-1": 3.05}, "formation_energy_with_fermi_level_in_mid_gap_eV": -0.2, "growth_for_these_energies": {"favours_the_defect": "most", "chemical_potentials_from_elements_at_0_K_eV": {"K": -2.82}, "in_equilibrium_with": ["O₂ gas at 1000 K and 1 bar", "solid BaY₂Si₃O₁₀ from the Materials Project", "solid BaSiO₃ from the Materials Project"]}, "opposite_growth": {"chemical_potentials_from_elements_at_0_K_eV": {"K": -0.29}, "in_equilibrium_with": ["solid Ba₂SiO₄ from the Materials Project", "solid K₃YSi₂O₇ (structure by analogy)", "solid BaSi₂ from the Materials Project", "solid Y₂O₃ from the Materials Project"], "adds_to_formation_energy_eV": 2.52}, "unpaired_electrons": {"0": 1, "-1": 0}, "capture_of_a_carrier": {"charge_before": 0, "captures": "electron", "zero_phonon_line_eV": 5.1, "relaxation_energy_eV": 1.43, "mean_phonon_energy_meV": 67, "huang_rhys_factor": 21.3, "classical_barrier_to_nonradiative_capture_eV": 2.34, "emission_peak_if_radiative_eV": 3.66, "emission_width_at_300_K_eV": 0.79}}, "structure": {"cell": {"a": 9.78, "b": 5.729, "c": 14.237, "beta": 117.01}, "sites": [["K", "4e", 0.0041, 0.2347, 0.1351], ["Ba", "4e", 0.4648, 0.2309, 0.328], ["Y", "4e", 0.2612, 0.2406, 0.5218], ["Si", "4e", 0.171, 0.7447, 0.1464], ["Si", "4e", 0.3265, 0.7287, 0.3786], ["O", "4e", 0.0088, 0.2404, 0.4361], ["O", "4e", 0.1777, 0.7029, 0.7638], ["O", "4e", 0.2577, 0.0013, 0.6513], ["O", "4e", 0.2639, 0.5395, 0.6271], ["O", "4e", 0.2998, 0.0347, 0.9083], ["O", "4e", 0.3239, 0.5807, 0.9612], ["O", "4e", 0.4798, 0.7431, 0.3613]], "relaxed_in": "r²SCAN", "starting_structure": "a measured one from the Crystallography Open Database"}, "ground_state": {"method": "r²SCAN", "program": "our DFT code", "energy_above_hull_meV_per_atom": 0, "magnetic_order": "none"}, "notes_on_the_results": {"notes": ["Aligned by the mean electrostatic potential, HSE06's valence-band top lies 0.79 eV below r²SCAN's, and its conduction-band bottom 0.22 eV above r²SCAN's, whose gap is 5.47 eV with the supercell's settings. Unless it is said below, a deep level stays put while those edges move, so its depth changes by that edge's shift.", "At the level (0/−1) the hole is localised on a single O (one with 2 K, 1 Si and 1 Y neighbours). Its energy is taken from the orbital that it empties, in the distorted cell with that orbital filled, since r²SCAN would spread it out, and moves with the valence-band top from r²SCAN to HSE06. It isn't known whether the defect can turn positive, since no starting structure put a second hole into the first one's distortion.", "At a charge of −1, its 9 nearest O (at first 2.77 to 3.15 Å away) move about 0.05 Å outwards, and its 3 nearest Si (at first 3.15 to 3.32 Å away) move by under 0.05 Å on average. At a charge of 0 the defect has the localised hole. 75% of its orbital is on one O, with 14% on another O nearby. The first O's bond to Si, of 1.61 Å, lengthens by 0.06 Å, its bond to Y, of 2.18 Å, lengthens by 0.24 Å, and its 2 bonds to K, of 2.82 to 2.97 Å, lengthen by between 0.08 and 0.23 Å.", "At a charge of 0 the defect can capture an electron from the conduction-band bottom, which frees 5.10 eV. The atoms then move, by 3.4 amu^½ Å in mass-weighted distance, and give 1.43 eV to phonons, so the emission peaks at 3.66 eV. Of that relaxation, 0.43 eV is the correction for the cell's size, mostly for the ions' polarisation beyond it. The motion and its forces are only those within the cell. By the forces that set off that motion, the phonons' mean energy is 67 meV, and so the Huang–Rhys factor is 21. That makes the band 0.73 eV wide at half its height in the cold, and 0.79 eV at 300 K. The two states' parabolas cross 2.3 eV up, which is the classical barrier to capture without light. Any error in HSE06's gap passes into these energies. Stiff modes rule the phonons' mean energy, so the Huang–Rhys factor is a lower bound. In our tests in GaN, this method's emission peaks were 0.15 to 0.9 eV too low.", "By this method a hole also traps itself in the perfect crystal, by 0.70 eV, so no more than the rest of its depth binds it to the defect.", "O₂ is taken as no richer than at 1000 K and 1 bar, and all else is at 0 K. With the Fermi level less than 3.44 eV below the conduction-band bottom its energy is below zero, so it would form until it had pushed the Fermi level back.", "HSE06 often makes so wide a gap too narrow, by a few tenths of an eV or, in the widest, by over 2 eV, so levels may lie further from one edge or both than is given, and one just inside the true gap may be missed. The edges' error also passes into the formation energies of charged states, and of those with a shallow or localised carrier."]}, "run_times": {"this_property": ["Our DFT code, r²SCAN single point (48 atoms, 18 k-points): 10 s on 16 vCPUs (AMD EPYC).", "Our DFT code, HSE06 single point (48 atoms, 8 k-points): 2.5 min on 32 vCPUs (AMD EPYC).", "Our DFT code, r²SCAN single point with band energies (48 atoms, 30 k-points, bands at 4 k-points): 16 s on 16 vCPUs (AMD EPYC).", "Our DFT code, r²SCAN DFPT Γ-point phonons, permittivity and Born charges with their ground state (48 atoms, 18 k-points, further k-points of its own for the field's response): 2.6 min on 16 vCPUs (AMD EPYC).", "pydefect, finite-size charge corrections, 13 runs: 2 to 4 s each on 4 vCPUs (Intel Xeon), summing to 37 s.", "Its runs, timed or not, include those on the perfect crystal, and any on an element, but not those behind its hull of competing phases."]}}